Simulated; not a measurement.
{"formula": "LaNiPdSnAs", "space_group": "P4/nmm", "property": "band gap", "method": {"name": "HSE06, without phonons or spin–orbit coupling, but for the values that name the coupling", "program": "dft", "known_error": "In our tests HSE06 closed several narrow gaps, of up to 0.3 eV, and an optical one of 0.75 eV. A zero can also be false where the real crystal has a lower symmetry."}, "structure": {"origin_choice": 2, "cell": {"a": 4.464, "c": 9.978}, "sites": [["La", "2c", 0.25, 0.25, 0.2721], ["Ni", "2c", 0.25, 0.25, 0.5926], ["Pd", "2a", 0.75, 0.25, 0], ["Sn", "2c", 0.25, 0.25, 0.852], ["As", "2b", 0.75, 0.25, 0.5]], "relaxed_in": "r²SCAN", "starting_structure": "a calculated one from the Open Quantum Materials Database"}, "values": {"band_gap_eV": 0.0, "band_gap_with_spin_orbit_eV": 0.0}, "ground_state": {"method": "r²SCAN", "program": "dft", "energy_above_hull_meV_per_atom": 72, "band_gap_eV": 0.0, "band_gap_with_spin_orbit_eV": 0.0, "magnetic_order": "none"}, "notes_on_the_results": {"notes": ["When HSE06 is made self-consistent with spin–orbit coupling, there is still no gap."]}, "run_times": {"this_property": ["HSE06 single point with band energies (10 atoms, 72 k-points, bands at 5 k-points): 29 s on 16 vCPUs (AMD EPYC).", "r²SCAN+SOC single point with band energies (10 atoms, 128 k-points, with a search for the band edges over many further k-points): 21 s on 16 vCPUs (AMD EPYC).", "HSE06+SOC single point with band energies (10 atoms, 72 k-points, bands at 3 k-points): 2.4 min on 32 vCPUs (AMD EPYC).", "Together these used 89 vCPU-minutes."]}}